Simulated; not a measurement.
{"formula": "CrNiIr", "space_group": "Imm2", "property": "magnetocrystalline anisotropy and orbital moments", "method": {"name": "r²SCAN with spin–orbit coupling, in the projected form, by second variation, summed by tetrahedra", "program": "dft", "known_error": "On 20 ferromagnetic metals in our tests, given their measured structures and orders, it had the measured easy direction for 16 and the anisotropy constant within a factor of two for 10, but another order can reverse its sign. r²SCAN has no unique form for spins that can tilt. On 60 random magnets with small cells, in the DFT code but with smearing, older PAW data and coarser k-meshes, the spin–orbit part in its multicollinear form, which we trust less, differed from the projected form's by a median of 21%, and had the other sign for 6. In the projected form, second variation came within 10% of self-consistent runs for 56 of the 58 of those that had both."}, "notes": ["With so heavy an element, second variation can be a third off a self-consistent result.", "The anisotropy is for 0 K, and includes the dipolar energy. We haven't tested the orbital moments against measurements.", "The remaining notes are on the crystal's structure and ground state.", "r²SCAN puts the magnetic metals Cr, Fe and Co too low in energy beside many of their compounds, so one that has been made can seem unstable, most of all where that element is among its competing phases.", "r²SCAN can give a metal moments that are too large, or that the real one lacks, and can choose the wrong order."], "values": {"anisotropy_constant_MJ_per_m3": 5.0, "anisotropy_energy_meV_per_magnetic_atom": 1.2, "easy_axis": "c", "hard_axis": "[1 −0.54 0]", "direction_is_clear_of_the_k_point_error": true, "orbital_moments_μB": {"spins along c": {"Cr": 0.063, "Ni": 0.018, "Ir": 0.009}, "spins along [110]": {"Cr": 0.023, "Ni": 0.0, "Ir": 0.013}}}, "structure": {"cell": {"a": 2.656, "b": 3.629, "c": 7.768}, "sites": [["Cr", "2a", 0, 0, 0], ["Ni", "2a", 0, 0, 0.3338], ["Ir", "2a", 0, 0, 0.6676]], "relaxed_in": "r²SCAN", "starting_structure": "a calculated one from the Alexandria database"}, "ground_state": {"method": "r²SCAN", "program": "dft", "energy_above_hull_meV_per_atom": 77, "magnetic_order": "antiferromagnetic"}, "notes_on_the_results": {"notes": ["In the calculated order, spins are opposed in all of the Cr–Cr pairs at 2.66 Å and in all at 3.63 Å. The real crystal's pattern can be another.", "Spin–orbit coupling is added to the collinear state by second variation. In r²SCAN the spin moments within atomic spheres are Cr ±2.21, Ni ±0.25, Ir ±0.17 μB.", "The easiest direction is c. Spins along [110] cost 1.17 meV per magnetic atom more, and along [1 −0.54 0], the hardest, 6.34. The barrier between the first two is K = 5.00 MJ/m³, to within about 0.26 from the k-points and how they are summed. The order has less symmetry than the crystal, and this is for the domain whose spins are reversed by the shortest step along [1 −1 1] and kept by that along [111].", "In meV per magnetic atom, the energy along [110] less that along c is made of +1.13 from spin–orbit coupling in second variation with smearing, +0.02 from removing the smearing and +0.02 from the dipolar fields between the atoms (without a sample's shape). Half the change in each element's spin–orbit energy is Cr −0.19, Ni +0.04, Ir +1.05. That splits what two elements cause together equally between them, and would add up to the first part if second order were exact.", "Orbital moments are means over a site's atoms, projected on orthogonalised (Löwdin) atomic orbitals, in second variation, and positive where parallel to the atom's spin.", "The dipolar part is summed over the spin density of the run without spin–orbit coupling. It leaves out each atom's field on itself, taking an atom to be all the points that lie nearest to it.", "In its projected form, r²SCAN sees the spin density only along the direction that is being tested, so a tilt of the spins away from that direction has no exchange field.", "The finest k-mesh has 4,200 points. The directions' energies are summed on it by tetrahedra, which have no smearing but converge more slowly with the k-mesh. The density, the spin and orbital moments and the elements' shares have a Gaussian smearing of 0.1 eV. The PAW data and the cutoff, of 627 eV, are the defaults of the DFT code."]}, "run_times": {"this_property": ["r²SCAN single point (6 atoms, 525 k-points, spin-polarised): 33 s on 4 vCPUs (Intel Xeon).", "NumPy and SciPy, dipolar sum over the spin density: 3 s on 4 vCPUs (Intel Xeon).", "r²SCAN single point with force-theorem magnetic anisotropy, continued from the converged state (6 atoms, 525 k-points, 4,200-point k-mesh for the non-self-consistent bands, spin-polarised): 8.8 min on 4 vCPUs (Intel Xeon).", "Together these used 37 vCPU-minutes."]}}